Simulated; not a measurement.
{"formula": "Cs2NaAlBi2", "space_group": "Ibam", "property": "electric field gradients and quadrupole couplings", "method": {"name": "r²SCAN+rVV10", "program": "dft", "known_error": "In our tests on 74 crystals, 83 quadrupole couplings of various elements lay typically 10% from the measured ones, and within 25% four times in five, though small ones can be far off."}, "notes": ["The gradients are for atoms at rest. Vzz is the tensor's principal value of largest size. A coupling is the size of eQVzz/h, for the isotope's tabulated quadrupole moment Q (Stone, IAEA, INDC(NDS)-0833, 2021, and for Bi arXiv:2503.19488). The gradients are calculated with harder PAW data than usual, which can change the gradients at elements other than Bi by about a tenth.", "Spin–orbit coupling is left out, which can move the gradients at and beside Bi. In our tests it moved some heavy elements' by next to nothing, and Bi's in Bi₂Se₃ by over half.", "The remaining notes are on the crystal's structure and ground state.", "The ground state's two gaps alone don't show whether spin–orbit coupling has inverted the bands.", "Without spin–orbit coupling, the gap in r²SCAN+rVV10 of a compound of Pb, Bi or Po can be far wider than the real one, as it is in PbTe and Bi₂Te₃.", "With spin–orbit coupling a gap in r²SCAN+rVV10 is usually too narrow, unless the bands are inverted, so it needn't be nearer the real one than the gap without."], "values": {"sites": {"Cs": {"Vzz_1e21_V_per_m2": -3.95, "asymmetry": 0.01, "isotope": "133Cs", "quadrupole_coupling_size_MHz": 0.328, "highest_NQR_line_MHz": 0.07}, "Na": {"Vzz_1e21_V_per_m2": 0.91, "asymmetry": 0.08, "isotope": "23Na", "quadrupole_coupling_size_MHz": 2.3, "highest_NQR_line_MHz": 1.15}, "Al": {"Vzz_1e21_V_per_m2": 0.25, "asymmetry": 0.15, "isotope": "27Al", "quadrupole_coupling_size_MHz": 0.882, "highest_NQR_line_MHz": 0.263}, "Bi": {"Vzz_1e21_V_per_m2": -34.4, "asymmetry": 0.2, "Vzz_axis": "at 88° to its shortest bond (to Al)", "isotope": "209Bi", "quadrupole_coupling_size_MHz": 351, "highest_NQR_line_MHz": 58.3}}}, "structure": {"cell": {"a": 7.435, "b": 17.159, "c": 7.236}, "sites": [["Cs", "8j", 0.2298, 0.1711, 0], ["Na", "4a", 0, 0, 0.25], ["Al", "4b", 0.5, 0, 0.25], ["Bi", "8j", 0.2071, 0.4096, 0]], "relaxed_in": "r²SCAN+rVV10", "starting_structure": "a calculated one from the Open Quantum Materials Database"}, "ground_state": {"method": "r²SCAN+rVV10", "program": "dft", "energy_above_hull_meV_per_atom": 0, "magnetic_order": "none"}, "notes_on_the_results": {"notes": ["By Löwdin's projections, Bi's p orbital along the axis of Vzz holds 1.46 electrons, and the two across it 1.20 each on average. These counts move charge from anions to cations, so they compare only between sites with like neighbours, and to about 0.03 electron. In our tests such counts followed large changes of a gradient, but not always those of about 10%."]}, "run_times": {"this_property": ["r²SCAN+rVV10 single point with electric field gradients (12 atoms, 75 k-points, 800 eV cutoff): 97 s on 4 vCPUs (Intel Xeon).", "r²SCAN+rVV10 single point (12 atoms, 75 k-points): 70 s on 4 vCPUs (Intel Xeon).", "Together these used 11 vCPU-minutes."]}}